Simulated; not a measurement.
{"title": "Dissociative adsorption, on bare Cu(111): CoCp(CO)₂ dissociates at its bond to CO", "sort": "dissociative adsorption", "process": "Steps of this sort occur in chemical vapour and atomic layer deposition. These molecules and this surface are one of many combinations that were calculated for comparison, and need not be a working process.", "equation": "CoCp(CO)₂ → Co(C₅H₅)(CO)* + CO*", "notation": "A star marks what is bound to the surface. Cp is cyclopentadienyl and CO is carbonyl.", "surface": "bare Cu(111)", "molecules": ["CoCp(CO)₂, dicarbonyl(cyclopentadienyl)cobalt"], "series": [{"series": "on several surfaces: CoCp(CO)₂ dissociates at its bond to CO", "what_changes": "the surface", "here": "bare Cu(111)"}, {"series": "on bare Cu(111): CoCp(CO)₂ loses one CO after another, the first as it arrives from the gas", "what_changes": "the number of ligands already lost", "here": 0}], "method": {"slab": "The slab was cut from the bulk crystal, with 4 atomic layers. The lowest 2 are held at the bulk's places. The cell has r²SCAN+rVV10's own lattice constants. For this record DFT relaxed all but the 32 held atoms of the slab's 64 (Cu₆₄), in a periodic cell of 10.07 by 10.07 Å at 120° (0.88 nm²) that is 25 Å high.", "dft": "Plane-wave PAW DFT in our DFT code, with a cutoff of 540 eV (around which the plane waves fade out), a 4×4 mesh of k-points shifted from Γ by 0.5 and 0.5 of a step, Gaussian smearing of 0.2 eV and a dipole correction. Each gas is one molecule in a box, at the same cutoff. Structures were converged on r²SCAN+rVV10's own forces, to 0.03 eV/Å unless a doubt says otherwise, by our optimiser, in which a learned potential only chooses the next point. Each energy is then a single point with a search for lower electronic states, magnetic ones included. The values in rev-vdW-DF2 and RPBE are such single points on r²SCAN+rVV10's structures, and not those methods' own minima or saddles. RPBE has no dispersion term, so can put a state that dispersion binds, as it does a large adsorbed molecule, far too high.", "search": "Paths were searched with the potential PET-MAD (PET-MAD-S 1.6, learned from r²SCAN without spin), with D3(BJ) added. From 4 choices of reacting atoms it relaxed 214 poses with the bonds half made, tried to climb from 26 of them to saddles, and drove the bonds from 20 other starts, and found 46 paths, repeats included. The choices were of these sorts: over one Cu atom; with the molecule's Co brought to a Cu atom bonded to nine Cu, and its C to a Cu atom bonded to nine Cu. A second learned potential made 139 further searches for saddles and relaxed 200 poses of the adsorbed gas. 6 of the lowest paths were then tried in DFT. The record gives one that runs downhill from the gas if there is one, and otherwise the lowest, preferring those without side reactions. Each saddle has a negative curvature in DFT, and was followed down on both sides. A lower path, or another reaction altogether, may exist. Any barrier between the gas and the path's start wasn't searched for in DFT.", "zero_point_terms": "They are harmonic, from the vibrations of 16 atoms at and around the reacting bonds, with all the others held. Each is for r²SCAN+rVV10's own states, and needn't suit a method whose value is between others.", "warnings": "The optimiser's points go through the program's interface for dynamics, which can warn of a trajectory's energy whenever the search jumps to an unrelated structure. A real change of electronic state at a given structure shows against its single point, and is then listed as a doubt."}, "known_errors": ["This sort of step missed our check against measurements. Against 10 barriers from the gas to the dissociation of H₂, CH₄ and NH₃ on elemental metals, derived from experiments, r²SCAN+rVV10 was off by 0.34 eV on average (55% of their mean size), and too low in 9. Of 24 differences over 0.3 eV between those cases, r²SCAN+rVV10 had the right sign in 24, and was off by 0.26 eV (35%) on average. Most of the references are for a rigid face, where ours relaxes. That of H₂ on Ru is on the way in from the gas, where ours is a later saddle. No precursor was checked.", "In 97 random steps of this kind, searched with one potential, a second search with twice the tries found a path more than 0.1 eV lower, or one with no barrier, in 16, where barriers averaged 0.9 eV. Three slower ones hadn't ended, and neither search can find a mechanism that wasn't among its routes.", "On our structures, mostly of non-metals, VASP's single points repeated 133 of r²SCAN+rVV10's barriers to 0.008 eV on average (1% of their mean size), and 159 reaction energies to 0.012 eV (1%). A finer k-mesh moved such values by under 0.01 eV on average (under 1%), and by 0.17 eV at most.", "Energies are electronic ones, extrapolated to no smearing, with no zero-point, thermal or entropy terms and no spin–orbit coupling. They hold for this slab and coverage, and the slab's size wasn't varied for this case."], "doubts": ["Some of these results are doubtful; see the notes after them."], "reacting_bonds": {"site_and_mechanism": "over one Cu atom", "bonds_to_break": ["Co65–C78"], "pairs_that_the_search_drew_together": ["Co65–Cu60", "C78–Cu60"]}, "outcome": "One saddle was found on the path.", "values": [{"quantity": "barrier", "definition": "The energy of the saddle less that of the path's start.", "eV": {"r²SCAN+rVV10": 0.25, "rev-vdW-DF2": 0.29, "RPBE": 0.32}, "agreement": "The slab's 2 methods with dispersion span 0.04 eV, or 16% of r²SCAN+rVV10's value.", "zero_point_term_to_add_eV": {"r²SCAN+rVV10": -0.02}}, {"quantity": "saddle's energy from the gas", "definition": "The energy of the saddle less that of the reactants apart. It's negative where the saddle lies below the gas's level.", "eV": {"r²SCAN+rVV10": -1.07, "rev-vdW-DF2": -0.6, "RPBE": 1.01}, "agreement": "The slab's 2 methods with dispersion agree on the sign, and span 0.47 eV, or 44% of r²SCAN+rVV10's value. RPBE, without dispersion, has the opposite sign to r²SCAN+rVV10.", "zero_point_term_to_add_eV": {"r²SCAN+rVV10": -0.06}}, {"quantity": "reverse barrier", "definition": "The energy of the saddle less that of the path's end.", "eV": {"r²SCAN+rVV10": 0.47, "rev-vdW-DF2": 0.46, "RPBE": 0.52}, "agreement": "The slab's 2 methods with dispersion span 0.01 eV, or 2% of r²SCAN+rVV10's value.", "zero_point_term_to_add_eV": {"r²SCAN+rVV10": 0.01}}, {"quantity": "largest rise", "definition": "Each method's own largest rise from one state to a later one, between the reactants and the products, among the states that it calculated. In r²SCAN+rVV10 it's from the path's start to the saddle.", "eV": {"r²SCAN+rVV10": 0.25, "rev-vdW-DF2": 0.29, "RPBE": 1.01}, "agreement": "The slab's 2 methods with dispersion span 0.04 eV, or 16% of r²SCAN+rVV10's value.", "zero_point_term_to_add_eV": {"r²SCAN+rVV10": -0.02}}, {"quantity": "adsorption energy", "definition": "The energy of the path's start less that of the reactants apart. It's negative where the gas binds, before it reacts. Only places near the reacting sites were searched.", "eV": {"r²SCAN+rVV10": -1.33, "rev-vdW-DF2": -0.89, "RPBE": 0.69}, "agreement": "The slab's 2 methods with dispersion agree on the sign, and span 0.44 eV, or 33% of r²SCAN+rVV10's value. RPBE, without dispersion, has the opposite sign to r²SCAN+rVV10.", "zero_point_term_to_add_eV": {"r²SCAN+rVV10": -0.04}}, {"quantity": "reaction energy", "definition": "The energy of the path's end less that of the reactants apart. It's negative where the step releases energy. The product is the minimum in which this path ends, and may not be the lowest.", "eV": {"r²SCAN+rVV10": -1.54, "rev-vdW-DF2": -1.06, "RPBE": 0.49}, "agreement": "The slab's 2 methods with dispersion agree on the sign, and span 0.48 eV, or 31% of r²SCAN+rVV10's value. RPBE, without dispersion, has the opposite sign to r²SCAN+rVV10.", "zero_point_term_to_add_eV": {"r²SCAN+rVV10": -0.07}}], "rate_constants": {"about": "log₁₀ of rates in s⁻¹ over one saddle at one site, by harmonic transition-state theory. Each takes its method's energies, and r²SCAN+rVV10's quantum vibrations of the atoms that the zero-point terms cover, with those under 50 cm⁻¹ raised to that. The spread is that of the methods with dispersion. It isn't the whole error, since tunnelling, other paths, anharmonic motion and the other atoms' entropy are left out. None is given where a barrier is too low for the theory, or from a molecule that the method binds by under 3kT. They haven't been checked against measurements, and aren't rates of growth or etching.", "tables": [{"of": "From the gas over the saddle. It's for a free site and an ideal gas at 1 Torr, and holds while adsorbed molecules mostly desorb again. None is given where they would mostly fill the site.", "rates": [{"celsius": 400, "log10_per_second": {"r²SCAN+rVV10": null, "rev-vdW-DF2": 4.5, "RPBE": -7.6}}]}, {"of": "From the path's start over the saddle. The molecule can desorb instead, so this doesn't rank gases by how readily they react.", "rates": [{"celsius": 100, "log10_per_second": {"r²SCAN+rVV10": 9.4, "rev-vdW-DF2": 9.0, "RPBE": null}, "spread_in_decades": 0.4}, {"celsius": 200, "log10_per_second": {"r²SCAN+rVV10": 10.2, "rev-vdW-DF2": 9.8, "RPBE": null}, "spread_in_decades": 0.4}, {"celsius": 300, "log10_per_second": {"r²SCAN+rVV10": 10.6, "rev-vdW-DF2": 10.3, "RPBE": null}, "spread_in_decades": 0.3}, {"celsius": 400, "log10_per_second": {"r²SCAN+rVV10": 11.0, "rev-vdW-DF2": 10.7, "RPBE": null}, "spread_in_decades": 0.3}]}, {"of": "Backwards from the path's end over the saddle.", "rates": [{"celsius": 100, "log10_per_second": {"r²SCAN+rVV10": 6.0, "rev-vdW-DF2": 6.1, "RPBE": 5.2}, "spread_in_decades": 0.1}, {"celsius": 200, "log10_per_second": {"r²SCAN+rVV10": 7.3, "rev-vdW-DF2": 7.4, "RPBE": 6.7}, "spread_in_decades": 0.1}, {"celsius": 300, "log10_per_second": {"r²SCAN+rVV10": 8.2, "rev-vdW-DF2": 8.3, "RPBE": 7.7}, "spread_in_decades": 0.1}, {"celsius": 400, "log10_per_second": {"r²SCAN+rVV10": 8.8, "rev-vdW-DF2": 8.9, "RPBE": 8.4}, "spread_in_decades": 0.1}]}]}, "notes": ["A separate search over sites and conformers found no product of this equation alone that lies more than 0.05 eV below this path's."], "states": {"about": "All of these are r²SCAN+rVV10's, unless a key names another method. An atom's number is its place in the cell, and a bonded neighbour is any atom within about 1.3 times the sum of the covalent radii, which at a saddle can be a mere contact. Energies count from the surface before the step, with any arriving gas far away. An imaginary wavenumber is from DFT's curvature along a direction that the optimiser's model gave, so its size is a lower limit. Atoms' moments are Hirshfeld's. Where a molecule has no bound empty level, its LUMO is a state of its box. A d band's centre is taken from 10 eV below the Fermi level to 5 eV above. The dipole is the whole cell's, and is positive where its positive end is on top.", "in_order": [{"state": "the surface before the step", "is": "a minimum", "bonded_neighbours_Å": {"Cu60": "9 Cu at 2.50 to 2.52"}, "bader_charges_e": {"Cu60": -0.03}, "work_function_eV": 4.93, "d_band_centres_from_the_fermi_level_eV": {"Cu60": -2.64}, "dipole_e_Å": 0.0}, {"state": "the arriving gas", "is": "a molecule of CoC₇H₅O₂", "lengths_Å": {"Co65–C78": 1.71}, "bonded_neighbours_Å": {"Co65": "C76 1.71, C78 1.71, C67 2.05, C70 2.06, C69 2.09, C66 2.09, C68 2.09", "C78": "O79 1.15, Co65 1.71"}, "bader_charges_e": {"Co65": 0.68, "C78": 0.97}, "homo_lumo_gap_eV": {"r²SCAN+rVV10": 3.02}}, {"state": "the path's start", "is": "a minimum", "energy_eV": -1.33, "lengths_Å": {"Co65–C78": 1.83, "Co65–Cu60": 2.6, "C78–Cu60": 2.01}, "bonded_neighbours_Å": {"Cu60": "C78 2.01, 9 Cu at 2.51 to 2.60, Co65 2.60", "Co65": "C76 1.81, C78 1.83, C66 2.06, C70 2.10, C67 2.10, C68 2.18, C69 2.19, Cu59 2.59, Cu60 2.60, Cu64 2.68", "C78": "O79 1.17, Co65 1.83, Cu60 2.01"}, "bader_charges_e": {"Cu60": 0.09, "Co65": 0.63, "C78": 0.82, "sum over the atoms from the gas": -0.24}, "moments_muB": {"cell": 0.44, "Cu60": 0.01, "Co65": 0.33, "C78": 0.01}, "work_function_eV": 4.0, "dipole_e_Å": 0.46, "other_bonds_since_the_reactants": "Cu59–Co65, Cu59–C76 and Cu64–Co65 formed"}, {"state": "the saddle", "is": "a saddle", "energy_eV": -1.07, "lengths_Å": {"Co65–C78": 2.42, "Co65–Cu60": 2.58, "C78–Cu60": 1.87}, "imaginary_wavenumber_per_cm": 211, "bonded_neighbours_Å": {"Cu60": "C78 1.87, 9 Cu at 2.50 to 2.60, Co65 2.58", "Co65": "C76 1.74, C66 2.05, C67 2.06, C70 2.10, C68 2.14, C69 2.15, Cu59 2.50, Cu64 2.54, Cu60 2.58", "C78": "O79 1.17, Cu60 1.87, Cu56 2.33"}, "bader_charges_e": {"Cu60": 0.15, "Co65": 0.56, "C78": 0.78, "sum over the atoms from the gas": -0.4}, "moments_muB": {"cell": 0.38, "Cu60": 0.01, "Co65": 0.43, "C78": 0.0}, "work_function_eV": 4.17, "dipole_e_Å": 0.38, "other_bonds_since_the_reactants": "Cu56–C78, Cu59–Co65, Cu59–C76 and Cu64–Co65 formed"}, {"state": "the path's end", "is": "a minimum", "energy_eV": -1.54, "lengths_Å": {"Co65–C78": 4.41, "Co65–Cu60": 3.47, "C78–Cu60": 2.04}, "bonded_neighbours_Å": {"Cu60": "C78 2.04, 9 Cu at 2.50 to 2.60", "Co65": "C76 1.73, C67 2.05, C66 2.06, C68 2.10, C70 2.11, C69 2.12, Cu59 2.46, Cu64 2.48, Cu63 2.48", "C78": "O79 1.17, Cu57 2.01, Cu56 2.01, Cu60 2.04"}, "bader_charges_e": {"Cu60": 0.14, "Co65": 0.5, "C78": 0.72, "sum over the atoms from the gas": -0.51}, "moments_muB": {"cell": 0.41, "Cu60": 0.0, "Co65": 0.46, "C78": 0.0}, "work_function_eV": 4.28, "dipole_e_Å": 0.32, "other_bonds_since_the_reactants": "Cu56–C78, Cu57–C78, Cu59–Co65, Cu59–C76, Cu63–Co65 and Cu64–Co65 formed"}]}, "structures": {"about": "Positions in Å of the reacting groups and the atoms that hold them, with the vacuum along +z. The slab is periodic in its plane, so two bonded atoms may be printed a cell apart. The minima and saddles are r²SCAN+rVV10's.", "the path's start": "Cu56 3.75 3.64 12.12; Cu57 5.02 5.84 12.12; Cu59 7.56 1.43 12.28; Cu60 6.26 3.67 12.28; Cu63 10.08 1.45 12.12; Cu64 8.80 3.64 12.17; Co65 7.53 2.90 14.41; C66 7.67 3.12 16.45; C67 8.77 2.33 16.00; C68 9.58 3.13 15.14; C69 8.97 4.41 15.05; C70 7.79 4.40 15.84; H71 6.88 2.79 17.11; H72 8.96 1.30 16.25; H73 10.49 2.82 14.66; H74 9.36 5.26 14.50; H75 7.11 5.22 15.96; C76 7.08 1.15 14.22; O77 6.75 0.19 14.81; C78 5.80 3.44 14.22; O79 4.84 3.67 14.85", "the saddle": "Cu56 3.77 3.64 12.17; Cu57 5.02 5.86 12.12; Cu59 7.57 1.44 12.23; Cu60 6.27 3.68 12.27; Cu63 10.07 1.46 12.15; Cu64 8.80 3.64 12.17; Co65 7.64 2.85 14.28; C66 7.46 3.23 16.29; C67 8.65 2.47 16.03; C68 9.51 3.26 15.22; C69 8.85 4.49 14.96; C70 7.59 4.47 15.62; H71 6.61 2.90 16.87; H72 8.85 1.47 16.39; H73 10.49 2.97 14.87; H74 9.27 5.33 14.42; H75 6.85 5.26 15.59; C76 7.03 1.21 14.26; O77 6.63 0.23 14.75; C78 5.34 3.51 13.88; O79 4.70 3.55 14.86", "the path's end": "Cu56 3.76 3.63 12.21; Cu57 5.03 5.82 12.21; Cu59 7.53 1.46 12.19; Cu60 6.30 3.64 12.23; Cu63 10.08 1.45 12.19; Cu64 8.80 3.65 12.16; Co65 8.78 2.20 14.18; C66 8.29 2.95 16.03; C67 9.25 1.89 16.15; C68 10.43 2.27 15.47; C69 10.21 3.58 14.93; C70 8.89 3.99 15.28; H71 7.29 2.95 16.43; H72 9.08 0.95 16.65; H73 11.33 1.69 15.37; H74 10.95 4.18 14.42; H75 8.44 4.94 15.02; C76 7.61 0.92 14.21; O77 6.91 0.11 14.69; C78 5.00 4.38 13.61; O79 5.04 4.35 14.78"}, "notes_on_the_results": {"doubts": ["The single point of the path's start has a force of 0.17 eV/Å, where the run that made its structure had 0.02. That run had no spin, and the single point has moments.", "The single point of the saddle has a force of 0.15 eV/Å, where the run that made its structure had 0.03. That run had no spin, and the single point has moments.", "The single point of the path's end has a force of 0.14 eV/Å, where the run that made its structure had 0.01. That run had no spin, and the single point has moments."]}, "run_times": ["search for the step's paths with the learned potential PET-MAD and D3(BJ) (79 atoms): 2,089 s on 16 vCPUs (AMD EPYC).", "first guesses at the step's saddles with the learned potential PET-MAD and D3(BJ) (79 atoms): 580 s on 16 vCPUs (AMD EPYC).", "searches for saddles and their ends with a learned potential, and not DFT, 3 runs (79 atoms): 11 to 183 s each on one shared H100.", "turning groups about their bonds, with no energies: 2 s on 4 vCPUs (AMD EPYC).", "relaxations with a learned potential, and not DFT, 2 runs (79 atoms): 23 to 46 s each on one shared H100.", "checks of the proposed structures with the learned potential PET-MAD and D3(BJ), 2 runs (79 atoms): 19 to 123 s each on 8 vCPUs (AMD EPYC).", "r²SCAN+rVV10 relaxation in our DFT code, with the learned potential PET-MAD choosing the steps, 8 runs (64 to 79 atoms): 107 to 2,308 s each on 16 vCPUs (AMD EPYC, Intel Xeon).", "r²SCAN+rVV10 single point in our DFT code, with a search for lower electronic states, 11 runs (64 to 79 atoms): 825 to 6,072 s each on 16 vCPUs (AMD EPYC, Intel Xeon).", "r²SCAN+rVV10 relaxation of a molecule in our DFT code, with the learned potential PET-MAD choosing the steps, 2 runs (15 atoms): 43 to 126 s each on 8 vCPUs (AMD EPYC).", "r²SCAN+rVV10 single point of a molecule in our DFT code, with a search for lower electronic states (15 atoms): 55 s on 8 vCPUs (AMD EPYC).", "r²SCAN+rVV10 search for saddles and their ends in our DFT code, with the learned potential PET-MAD choosing the steps (79 atoms): 15,144 s on 16 vCPUs (Intel Xeon).", "search for the lowest product with the learned potential PET-MAD and D3(BJ) (79 atoms): 359 s on 16 vCPUs (AMD EPYC).", "rev-vdW-DF2 single point of a molecule in our DFT code, with a search for lower electronic states (15 atoms): 26 s on 8 vCPUs (AMD EPYC).", "RPBE single point of a molecule in our DFT code, with a search for lower electronic states (15 atoms): 24 s on 8 vCPUs (AMD EPYC).", "rev-vdW-DF2 single point in our DFT code, with a search for lower electronic states (64 atoms): 378 s on 16 vCPUs (AMD EPYC).", "RPBE single point in our DFT code, with a search for lower electronic states (64 atoms): 287 s on 16 vCPUs (AMD EPYC).", "rev-vdW-DF2 single points on 3 structures in our DFT code, with a search for lower electronic states (79 atoms): 774 s on 32 vCPUs (AMD EPYC).", "RPBE single points on 3 structures in our DFT code, with a search for lower electronic states (79 atoms): 1,087 s on 32 vCPUs (Intel Xeon).", "r²SCAN+rVV10 force constants by finite differences in our DFT code, 4 runs (64 to 79 atoms): 255 to 12,694 s each on 16 vCPUs (Intel Xeon).", "r²SCAN+rVV10 force constants by finite differences in our DFT code (15 atoms): 540 s on 8 vCPUs (AMD EPYC)."]}